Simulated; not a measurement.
{"property": "adsorption energy beyond DFT", "adsorbate": "H2S", "adsorbate_name": "hydrogen sulfide", "adsorbate_formula": "H2S", "surface": "bare cubic TaN(100), distorted", "series": ["Adsorption of the hydrides of Si, P, S and Cl on bare cubic TaN(100), distorted, changing the element", "Adsorption of the hydrides of group 16 on bare cubic TaN(100), distorted, changing the element", "Adsorption of H2S and the thiols, RSH, on bare cubic TaN(100), distorted, changing the group R", "Adsorption of H2S on the bare (100) faces of cubic nitrides and carbides, changing the compound"], "definition": "The energy of the slab with one adsorbate, less those of the relaxed clean slab and the free adsorbate, so that a negative one means binding. It has no zero-point, thermal or spin–orbit term.", "slab": "The slab was cut from the bulk crystal, with 3 atomic layers. The lowest is held at the bulk's places. The best arrangements from annealing with the learned potential PET-MAD-S were at most 0.01 eV lower in DFT. Its cell has 48 Ta and 48 N, and one adsorbate on one side, which is 0.65 per nm².", "structures": "A value beyond DFT is from single points on r²SCAN+rVV10's lattice and structures, and not at its own minimum. The structure with the adsorbate is the lowest found in which it stays whole, from poses that learned potentials proposed. Its S is bonded to 1 Ta of the surface.", "methods": {"RPA": "Exact exchange and the RPA's correlation on PBEsol's orbitals, with PAW, cutoffs of 570 eV for the orbitals and 200 eV for the response, and the DFT code's own corrections for that cutoff and for the mesh. It takes the whole slab, without spin, in a cell 20 Å high, with a shifted 2×2 mesh, and the free adsorbate in a box. The slab has Fermi–Dirac smearing of 0.1 eV.", "the functionals": "Plane-wave PAW DFT, with a dipole correction and Gaussian smearing of 0.2 eV, extrapolated to none. r²SCAN+rVV10 relaxed the slabs at a cutoff of 570 eV with a Γ-centred 3×3 mesh. rev-vdW-DF2, vdW-DF2 and RPBE each relaxed the lowest structure and its references again, with no search of its own (so a looser form may be lower in it) and with the slab scaled to its own lattice, at 510 eV (570 for vdW-DF2). The free adsorbate is in a box, at Γ with 0.01 eV of smearing. The DFT code's cutoffs are the middle of a smooth edge, and its single points have its search for lower electronic states. The slab's runs have no spin."}, "known_errors": {"beyond DFT": "This sort of face and adsorbate is unchecked against measurements. In tests of convergence alone, a finer mesh or a higher response cutoff moved the RPA by 0.01 eV (1%) on average.", "the functionals": "Against 5 measured energies of small molecules on RuO₂, IrO₂ and TiN, r²SCAN+rVV10 failed our check. It missed them by 0.47 eV on average (41% of their mean), mostly binding too strongly. The other methods' errors in the energies were 31% in rev-vdW-DF2, 17% in vdW-DF2 and 36% in RPBE. None of those adsorbates had S. Against the RPA on its own structures, on Cu, Ru, Mo and TiN, r²SCAN+rVV10 bound molecules more strongly by 0.42 eV on average (44%, in 38 cases), and atoms and radicals by 0.45 eV (12%, in 17). rev-vdW-DF2 did so by 21% and 13%. In 70 random cases, two searches that were at least as thorough as this one differed by over 0.05 eV in five (by up to 1.2 eV, or about 50%), and in a sixth only one of them found a minimum with the molecule whole. So a lower structure is missed in a few per cent or more. In 25 cases, 1.3 to 2 times the area moved the energy by 0.02 eV on average (1%), and 0.19 at most. On ten metallic faces two more held layers moved CO's and O's energies by 0.06 eV on average (2%), and by 0.13 at most. "}, "notes": ["Real cubic TaN has vacancies. This perfect, thin slab distorts, which lifts one top N in four and lowers the energy by about 0.17 eV for each top Ta. That pattern is this cell's, not a measured one, and an adsorbate can change it.", "The energies here count from a higher, metastable form.", "In r²SCAN+rVV10 the search also met a lower product of a reaction, so the whole adsorbate is at best metastable."], "doubts": ["Some of these results are doubtful; see the notes after them."], "adsorption_energy_eV": {"RPA": -0.68, "r²SCAN+rVV10": -0.85, "rev-vdW-DF2": -0.81, "vdW-DF2": -0.61, "RPBE": -0.24}, "agreement": "All the methods agree on the sign.", "structure": {"about": "In Å, from the slab's nearest atom, with z along the outward normal.", "cell_ang": [[12.409, 0.0, 0.0], [0.0, 12.409, 0.0], [0.0, 0.0, 22.0]], "adsorbate": ["S -0.27 -0.12 2.61", "H -0.10 -1.45 2.80", "H 0.99 0.17 2.99"], "nearest_atoms_of_the_slab": ["Ta 0.00 0.00 0.00", "N 1.47 1.55 0.52", "N 1.54 -1.58 0.28", "N -1.59 -1.60 0.12", "N -1.65 1.56 0.09", "Ta 0.07 -3.23 -0.03", "Ta 2.94 0.10 -0.02", "Ta -3.29 -0.09 -0.04", "Ta 0.06 3.06 -0.04", "N 1.47 -4.68 0.67"]}, "notes_on_the_results": {"doubts": ["In the runs for the RPA, the DFT code warned of density in vacuum."]}, "run_times": ["the RPA on PBEsol's orbitals, in the DFT code, 3 runs (3 to 99 atoms): 19 to 545 s each on one H200."]}